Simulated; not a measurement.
{"formula": "Cu6MnO8", "space_group": "Fm-3m", "property": "relaxed structure and formation energy", "method": {"name": "r²SCAN+U (U = 1.7 eV on Mn)", "program": "dft", "known_error": "On oxides and halides with a U in our tests, it missed measured formation enthalpies by 0.03 eV per atom and volumes by 1% on average. Its competing phases and elements may have used any of our builds. Put on one zero, their energies agreed within 0.13 meV per atom in nine of ten, but about one magnetic run in fifty ended in another state."}, "notes": ["A learned potential took the relaxation's first steps, and DFT finished it. No distortion of lower symmetry was looked for, except any that an order of spins or orbitals brings, so the crystal may be unstable against one.", "The hull is built from a list of measured and predicted phases of these elements, in the same method. Most of those were relaxed by a learned potential and then loosely by DFT, which in a few left the potential's cell as it was.", "The energies of the metals with a U, and of O₂, F₂ and Cl₂, each have a shift that is fitted to measured formation enthalpies.", "The states at the Fermi level are averaged over about 0.1 eV.", "The formation energy is relative to fcc Cu, Mn's fitted energy and O₂'s fitted energy.", "Our list of phases has no other structure of this formula, so none was compared.", "The relaxed crystal is itself among the listed phases, one from the Materials Project.", "r²SCAN binds monovalent Cu in oxides too weakly against divalent Cu and the metal, by about 0.1 eV for each Cu atom in our test against measurement. So it makes Cu₂O unstable against CuO and Cu, though the real one is stable.", "r²SCAN+U can choose the wrong magnetic order, or give one to a crystal that really has none."], "caution": "Some of these results are doubtful; see the notes after them.", "structure": {"cell": {"a": 9.049}, "sites": [["Cu", "24d", 0, 0.25, 0.25], ["Mn", "4a", 0, 0, 0], ["O", "32f", 0.1408, 0.1408, 0.1408]], "relaxed_in": "r²SCAN+U (U = 1.7 eV on Mn)", "before_relaxation": {"source": "a calculated one from the Materials Project", "space_group": "Fm-3m", "cell": {"a": 9.034}, "sites": [["Cu", "24d", 0, 0.25, 0.25], ["Mn", "4a", 0, 0, 0], ["O", "32f", 0.1396, 0.1396, 0.1396]]}}, "values": {"formation_energy_eV_per_atom": -0.964, "energy_above_hull_meV_per_atom": 79, "band_gap_eV": 0.0, "states_at_fermi_level_per_eV_per_atom": 0.23, "unenhanced_sommerfeld_coefficient_mJ_per_K2_per_mol_of_atoms": 0.55, "density_g_per_cm3": 5.06, "volume_Å3_per_atom": 12.35, "magnetic_order": "ferrimagnetic", "kind_of_order_is_decided_in_this_method": true, "net_moment_μB_per_formula_unit": 2.26, "dimensions_of_bonding": 3, "is_polar": false, "nearest_neighbours_Å": {"Cu–O": 1.89, "Mn–O": 2.21}, "neighbours": {"Cu": "4 O at 1.89 Å [CuO₄ square, angles 85 to 95°]", "Mn": "8 O at 2.21 Å [MnO₈ cube]", "O": "3 Cu at 1.89 Å and 1 Mn at 2.21 Å"}, "shortest_distances_of_other_pairs_Å": {"Cu–Cu": 3.2, "Cu–Mn": 3.2}, "lowest_mixture_of_other_formulas": [{"formula": "CuO", "space_group": "C2/c", "share_of_atoms": 0.8, "formation_energy_eV_per_atom": -0.845, "structure_is_from": "the Materials Project"}, {"formula": "MnO2", "space_group": "P4_2/mnm", "share_of_atoms": 0.2, "formation_energy_eV_per_atom": -1.836, "structure_is_from": "the Materials Project"}], "energy_above_that_mixture_meV_per_atom": 79}, "notes_on_the_results": {"notes": ["Through its 4 O, Cu shares edges with 2 Mn, and corners with 8 Cu (Cu–O–Cu 116°). Through its 8 O, Mn shares edges with 12 Cu.", "In its magnetic order, a distortion strains the crystal by up to 1.0% and shifts atoms by up to 0.02 Å, which is averaged out in the structure that is given. Before that averaging, Mn has 8 O (4 at 2.19 and 4 at 2.23 Å).", "Occupations of the d shells' natural orbitals, out of 1 for each spin, with U = 1.7 eV on Mn: Mn, majority 1.00 × 2, 0.94, 0.93, 0.88 and minority 0.11, 0.10 × 2, 0.02 × 2.", "The electrons with a U may settle in several states, and this is the lowest that a search found in this cell.", "The crystal comes out as a metal with its U, which suits insulators: a U favours moments, and an order of charges or orbitals that would open a gap can be missed."]}, "run_times": {"relaxation_and_ground_state": ["The learned potential PET-OMat, first guess at the structure, which DFT may not use (15 atoms): 7 s on 4 vCPUs (AMD EPYC).", "r²SCAN+U single point, 5 runs (15 atoms, spin-polarised): from 39 s to 4.5 min (both of those: 5×5×5 k-mesh, light settings) on 4 vCPUs (Intel Xeon), summing to 11 min.", "r²SCAN+U single point, 2 runs (30 atoms, 64 k-points, spin-polarised, light settings): 57 s to 3.0 min each on 16 vCPUs.", "r²SCAN+U search for the lowest filling of the orbitals, 2 runs (15 atoms, 16 k-points, spin-polarised, light settings): 22 to 31 s each on 4 vCPUs (Intel Xeon).", "r²SCAN+U single point, 16 runs (15 atoms, spin-polarised): from 8 s to 45 s (both of those: 4×4×4 k-mesh, light settings) on 4 vCPUs (Intel Xeon), summing to 5.1 min.", "r²SCAN+U single point, 3 runs (spin-polarised): from 14 s (30 atoms, 64 k-points, light settings) to 90 s (30 atoms, 256 k-points) on 16 vCPUs (Intel Xeon), summing to 2.4 min.", "r²SCAN+U relaxation, 6 runs (spin-polarised): from 14 s (15 atoms, 6×6×6 k-mesh, 4 steps) to 65 s (30 atoms, 96 k-points, 5 steps) on 16 vCPUs, summing to 4.0 min.", "r²SCAN+U single point with band energies (15 atoms, 8×8×8 k-mesh, bands at 188 k-points, spin-polarised): 39 s on 16 vCPUs (Intel Xeon).", "Together these used 4.1 vCPU-hours."]}}